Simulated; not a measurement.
{"formula": "La7GaBi2N2", "space_group": "I4/mmm", "property": "surface energy and work function", "of": {"face": "(1 0 1)", "terminations": ["Bi, with La at 0.46 Å beneath it as cut", "La, with LaN at 0.48 Å, La at 0.94 Å and LaN at 1.40 Å beneath it as cut"]}, "method": {"name": "r²SCAN+rVV10 on a slab", "program": "dft", "known_error": "In our r²SCAN tests, work functions were 0.2 eV too low on average and up to 0.7 (37 faces of 16 crystals), and five elements' mean surface energies within 21% of measurement; compounds' are untested."}, "notes": ["The surface stress is rough: in our test on one face of a metal, it went from 0.8 to 1.9 N/m with the mesh and the thickness.", "The cut breaks 11.7 La–La (3.44 to 3.73 Å), 10.2 La–Bi (3.41 to 3.55 Å), 5.9 La–Ga (3.44 to 3.55 Å) and 2.9 La–N (2.53 Å) bonds per nm², for the two new faces together.", "The slab's two sides differ, so its energy and stress are their means, and any pair of numbers is in the order of the terminations.", "The slab is bare and stoichiometric. A learned potential (PET-OMat) chose its cut and starting positions, from which r²SCAN+rVV10 relaxed it, with its middle held. A reconstruction may have been missed, and no other thickness was tried.", "The values leave out spin–orbit coupling."], "structure": {"cell": {"a": 5.013, "c": 26.811}, "sites": [["La", "2a", 0, 0, 0], ["La", "4e", 0, 0, 0.1909], ["La", "8g", 0, 0.5, 0.0881], ["Ga", "2b", 0, 0, 0.5], ["Bi", "4e", 0, 0, 0.3182], ["N", "4e", 0, 0, 0.0998]], "relaxed_in": "r²SCAN+rVV10", "starting_structure": "a calculated one from the Alexandria database", "slab": {"atoms": 36, "thickness_A": 14.8, "surface_cell": {"a": 5.01, "b": 13.87, "gamma": 100.4}}}, "values": {"mean_surface_energy_J_per_m2": 0.97, "work_function_eV": [3.14, 2.85], "mean_tensile_surface_stress_averaged_over_directions_N_per_m": 1.2, "outer_atoms_move_out_from_slab_middle_A": [{"Bi": -0.22}, {"La": -0.31}]}, "ground_state": {"method": "r²SCAN+rVV10", "program": "dft", "energy_above_hull_meV_per_atom": 19, "magnetic_order": "none"}, "notes_on_the_results": {"notes": ["Another cut of this face gives 0.97 J/m²."]}, "run_times": {"this_property": ["The learned potential PET-OMat, first guess at the structure, which DFT may not use (12 atoms): 12 s on 4 vCPUs (AMD EPYC).", "The learned potential PET-OMat, screening and relaxations of candidate slabs, 4 runs: from 67 s (at most 96 atoms, 1 face) to 5.0 min (at most 96 atoms, 13 faces) on 16 vCPUs, summing to 10 min.", "r²SCAN+rVV10 relaxation in a fixed cell, 6 runs (cell with vacuum): from 16 s (12 atoms, 64 k-points, 4 steps) to 6.9 min (72 atoms, 12 k-points, 7 steps) on 16 vCPUs, summing to 25 min.", "r²SCAN+rVV10 single point (12 atoms, 121 k-points, cell with vacuum): 40 s on 4 vCPUs (Intel Xeon).", "r²SCAN+rVV10 single point, 10 runs: from 21 s (12 atoms, 605 k-points) to 9.6 min (72 atoms, 24 k-points, cell with vacuum) on 16 vCPUs, summing to 38 min.", "Together these used 20 vCPU-hours.", "These runs were for 6 cuts of its faces together."]}}